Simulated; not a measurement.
{"formula": "TiNiIn", "space_group": "P-62m", "property": "relaxed structure and formation energy", "method": {"name": "r²SCAN", "program": "dft", "known_error": "On magnetic metals in our tests, it missed measured formation enthalpies by 0.08 eV per atom and volumes by 2% on average. Its competing phases and elements may have used any of our builds. Put on one zero, their energies agreed within 0.13 meV per atom in nine of ten, but about one magnetic run in fifty ended in another state."}, "notes": ["A learned potential took the relaxation's first steps, and DFT finished it. No distortion of lower symmetry was looked for, except any that an order of spins or orbitals brings, so the crystal may be unstable against one.", "The hull is built from a list of measured and predicted phases of these elements, in the same method. Most of those were relaxed by a learned potential and then loosely by DFT, which in a few left the potential's cell as it was.", "In our tests the cohesive energies of 22 transition metals missed by 0.4 eV per atom on average, and a compound carries its elements' errors in proportion.", "The states at the Fermi level are averaged over about 0.1 eV.", "A label such as Ni1 counts that element's sites, in the structure's order.", "The formation energy is relative to ω-Ti (lower in r²SCAN than its usual form), ferromagnetic fcc Ni and tetragonal In.", "Our list of phases has no other structure of this formula, so none was compared.", "r²SCAN can give a metal moments that are too large, or that the real one lacks, and can choose the wrong order."], "caution": "Some of these results are doubtful; see the notes after them.", "values": {"formation_energy_eV_per_atom": -0.31, "energy_above_hull_meV_per_atom": 75, "cohesive_energy_eV_per_atom": 4.22, "band_gap_eV": 0.0, "states_at_fermi_level_per_eV_per_atom": 0.49, "unenhanced_sommerfeld_coefficient_mJ_per_K2_per_mol_of_atoms": 1.15, "density_g_per_cm3": 7.77, "volume_Å3_per_atom": 15.76, "magnetic_order": "ferromagnetic", "kind_of_order_is_decided_in_this_method": false, "net_moment_μB_per_formula_unit": 0.64, "dimensions_of_bonding": 3, "is_polar": false, "nearest_neighbours_Å": {"Ni–In": 2.56, "Ti–Ni": 2.73}, "neighbours": {"Ti": "5 Ni (4 at 2.73 and 1 at 2.83 Å), 6 In (2 at 2.87 and 4 at 2.96 Å) and 2 Ti at 3.10 Å", "Ni1": "6 In at 2.56 Å and 3 Ti at 2.83 Å", "Ni2": "3 In at 2.64 Å, 6 Ti at 2.73 Å and 2 Ni at 3.10 Å", "In": "4 Ni (2 at 2.56 and 2 at 2.64 Å), 6 Ti (2 at 2.87 and 4 at 2.96 Å) and 2 In at 3.10 Å"}, "lowest_mixture_of_other_formulas": [{"formula": "Ti2Ni2In", "space_group": "P4_2/mnm", "share_of_atoms": 0.714, "formation_energy_eV_per_atom": -0.444, "structure_is_from": "the Materials Project"}, {"formula": "Ti2In5", "space_group": "P4/mbm", "share_of_atoms": 0.167, "formation_energy_eV_per_atom": -0.251, "structure_is_from": "the Materials Project"}, {"formula": "Ni2In3", "space_group": "P-3m1", "share_of_atoms": 0.119, "formation_energy_eV_per_atom": -0.223, "structure_is_from": "the Materials Project"}], "energy_above_that_mixture_meV_per_atom": 75}, "structure": {"cell": {"a": 7.275, "c": 3.096}, "sites": [["Ti", "3f", 0.3889, 0, 0], ["Ni", "1a", 0, 0, 0], ["Ni", "2d", "1/3", "2/3", 0.5], ["In", "3g", 0.7205, 0, 0.5]], "relaxed_in": "r²SCAN", "before_relaxation": {"source": "a calculated one from the Alexandria database", "space_group": "P-62m", "cell": {"a": 7.225, "c": 3.227}, "sites": [["Ti", "3f", 0.3925, 0, 0], ["Ni", "1a", 0, 0, 0], ["Ni", "2d", "1/3", "2/3", 0.5], ["In", "3g", 0.7234, 0, 0.5]]}}, "notes_on_the_results": {"notes": ["The magnetic order is undecided, since the lowest states are too close to rank with confidence."]}, "run_times": {"relaxation_and_ground_state": ["The learned potential PET-OMat, first guess at the structure, which DFT may not use (9 atoms): 6 s on 4 vCPUs (AMD EPYC).", "r²SCAN single point, 8 runs (9 atoms): from 17 s (468 k-points, light settings) to 79 s (468 k-points, spin-polarised, light settings) on 4 vCPUs (Intel Xeon), summing to 5.5 min.", "r²SCAN single point, 6 runs (spin-polarised): from 16 s (9 atoms, 468 k-points, light settings) to 45 s (18 atoms, 384 k-points) on 16 vCPUs (Intel Xeon), summing to 3.2 min.", "r²SCAN relaxation, 3 runs (spin-polarised): from 22 s (9 atoms, 324 k-points, 6 steps) to 1.7 min (18 atoms, 384 k-points, 4 steps) on 16 vCPUs (Intel Xeon), summing to 3.2 min.", "r²SCAN single point, 3 runs (18 atoms, 252 k-points, spin-polarised, light settings): 3.4 to 13 min each on 16 vCPUs (Intel Xeon), summing to 21 min.", "r²SCAN single point with band energies (9 atoms, 768 k-points, bands at 152 k-points, spin-polarised): 44 s on 16 vCPUs (Intel Xeon).", "Together these used 8.0 vCPU-hours."]}}